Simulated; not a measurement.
{"formula": "NbPdAu", "space_group": "I4mm", "property": "plasma frequency and Fermi velocity", "method": {"name": "r²SCAN", "program": "The DFT code and BoltzTraP2 26.3.1", "known_error": "In our tests on 28 metals, its plasma frequencies missed the measured ones by 13% in the median and were mostly too high, most of all in the magnets Fe and FeSn, at 1.7 and 2.6 times the measured."}, "notes": ["BoltzTraP2 interpolated the bands from 918 irreducible k-points. The sums over the Fermi surface are at 300 K, without spin–orbit coupling. The plasma frequency is Drude's, unscreened. All electrons are taken to have one mean free path λ, which isn't calculated. Correlations that make electrons heavier are left out."], "caution": "The crystal's structure or ground state is in some doubt; see the notes after the results.", "structure": {"cell": {"a": 2.855, "c": 12.171}, "sites": [["Nb", "2a", 0, 0, 0], ["Pd", "2a", 0, 0, 0.342], ["Au", "2a", 0, 0, 0.6709]], "relaxed_in": "r²SCAN", "starting_structure": "a calculated one from the Alexandria database"}, "values": {"plasma_frequency_eV": 5.88, "rms_fermi_velocity_1e5_m_per_s": 5.68, "resistivity_times_mean_free_path_1e-16_ohm_m2": 8.49, "lowest_plasma_frequency_eV": 5.01, "highest_plasma_frequency_eV": 6.27, "resistivity_times_mean_free_path_along_best_axis_1e-16_ohm_m2": 7.62, "resistivity_times_mean_free_path_along_worst_axis_1e-16_ohm_m2": 11.0}, "ground_state": {"method": "r²SCAN", "program": "dft", "energy_above_hull_meV_per_atom": 88, "magnetic_order": "none"}, "notes_on_the_results": {"notes": ["The plasma frequency is 6.27 eV in the ab plane and 5.01 along c, with a root mean square of 5.88. On their own k-mesh, these sums have 0.68 states per eV and atom at the Fermi level.", "The resistivity times λ is 7.62 × 10⁻¹⁶ Ω m² in the ab plane and 11.0 along c, with a harmonic mean of 8.49.", "The remaining notes are on the crystal's structure and ground state.", "The crystal lies 88 meV per atom above another structure of this formula, one from Alexandria in space group Pnma."]}, "run_times": {"this_property": ["r²SCAN single point with band energies, 5 runs (3 atoms, 1,125 k-points): from 6 s (bands at 157 k-points) to 20 s (bands at 320 k-points) on 4 vCPUs, summing to 69 s.", "BoltzTraP2, band interpolation and Boltzmann transport, 3 runs (3 atoms, 4 bands): from 10 s (351 irreducible k-points) to 14 s (918 irreducible k-points) on 4 vCPUs (Intel Xeon), summing to 37 s.", "Together these used 7.1 vCPU-minutes."]}}